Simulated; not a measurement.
{"series": "The resistance of the Σ7 (21-30) twin boundary in WC type conductors", "what_changes": "the conductor, and with it any crystal structure and the boundary's lowest form, such as which element lies on its plane", "about": "These values are gathered from the members' own records, and the series may have further members that aren't given here. A pair of members is compared in the methods that have both. The methods disagree on it if two put it in opposite orders, each by more than any stated margin, and it's otherwise too close to tell if one is within that margin. Signs are counted likewise. A percentage is null where the mean size is within the margin. Agreement between methods doesn't show that they're right.", "quantities": [{"quantity": "the specific resistance at 300 K, in fΩ m²", "methods_and_checks": [{"for": ["MoP (WC type)"], "about": "Landauer transmission from plane-wave DFT, in r²SCAN, PBEsol and LAK (the meta-GGA of Lebeda, Aschebrock and Kümmel), across one flat, ordered boundary that r²SCAN relaxed from potentials' proposals. The resistance leaves out the perfect crystals' ballistic one. We found no usable measurement of the resistance of a boundary or fault in such a compound. On elemental metals' clean boundaries this method missed its lab check, as in earlier studies, since real polycrystals resisted up to several times as much."}, {"for": ["TaN (WC type)", "WC (WC type)"], "about": "Landauer transmission from plane-wave DFT, in r²SCAN, PBEsol, LAK (the meta-GGA of Lebeda, Aschebrock and Kümmel) and PBEsol+SOC (with spin–orbit coupling), across one flat, ordered boundary that r²SCAN relaxed from potentials' proposals. The resistance leaves out the perfect crystals' ballistic one. We found no usable measurement of the resistance of a boundary or fault in such a compound. On elemental metals' clean boundaries this method missed its lab check, as in earlier studies, since real polycrystals resisted up to several times as much."}], "members": [{"member": "MoP (WC type)", "r²SCAN": 2.64, "PBEsol": 2.52, "LAK": 2.79}, {"member": "TaN (WC type)", "note": "Its disturbed atoms lie in separate layers, or spread over more than 9 Å, so it may include a fault beside the named boundary, and its values are those of the whole. Few or none of the search's random starts led straight to this form, so a lower one may well exist. In r²SCAN, PBEsol, LAK and PBEsol+SOC: a crystal has few channels. In PBEsol+SOC: the program warned of cutoff below recommended.", "r²SCAN": 355.0, "PBEsol": 126.0, "LAK": 872.0, "PBEsol+SOC": 178.0}, {"member": "WC (WC type)", "r²SCAN": 13.8, "PBEsol": 12.5, "LAK": 15.7, "PBEsol+SOC": 13.7}], "agreement": {"margin": 0.02, "all methods": {"on_each_member's_sign": {"agree": 3, "disagree": 0}, "on_each_pair's_order": {"agree": 3, "disagree": 0}}, "PBEsol against r²SCAN": {"on_each_member's_sign": {"agree": 3, "disagree": 0}, "on_each_pair's_order": {"agree": 3, "disagree": 0}, "mean_difference": -76.8, "mean_absolute_difference_as_percent_of_the_mean_size": 62.0, "mean_absolute_difference_in_changes_between_members_as_percent_of_their_mean_size": 65.0}, "LAK against r²SCAN": {"on_each_member's_sign": {"agree": 3, "disagree": 0}, "on_each_pair's_order": {"agree": 3, "disagree": 0}, "mean_difference": 173.0, "mean_absolute_difference_as_percent_of_the_mean_size": 139.7, "mean_absolute_difference_in_changes_between_members_as_percent_of_their_mean_size": 146.7}, "PBEsol+SOC against r²SCAN": {"on_each_member's_sign": {"agree": 2, "disagree": 0}, "on_each_pair's_order": {"agree": 1, "disagree": 0}, "mean_difference": -88.5, "mean_absolute_difference_as_percent_of_the_mean_size": 48.0, "mean_absolute_difference_in_changes_between_members_as_percent_of_their_mean_size": 51.8}}}]}